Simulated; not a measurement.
{"formula": "Ca3Mg2Cu2As4", "space_group": "P-3m1", "property": "surface energy and band edges", "of": {"face": "(1 0 -1 2)", "termination": "half a plane of Ca, with Cu at 0.23 Å beneath it as cut"}, "method": {"name": "r²SCAN on a slab, with HSE06 for the band edges that are marked so", "program": "dft", "known_error": "In our tests on ten faces, ionisation energies were on average 0.4 eV off in HSE06 and 0.8 in r²SCAN, and up to 1.1 and 1.7 too low (MgO), and seven faces' affinities 0.3 and 0.4 eV off on average, and up to 0.9 and 1.2; the surface energy is untested."}, "notes": ["The cut leaves half of one plane on each side, and a face that ends in a whole plane can have very different values.", "The cut breaks 9.9 Ca–As (3.04 to 3.13 Å), 2.8 Cu–As (2.45 Å) and 2.8 Mg–As (2.59 Å) bonds per nm², besides 9.9 Ca–Cu (3.13 to 3.14 Å) contacts, for the two new faces together.", "The slab is bare and stoichiometric. A learned potential (PET-OMat) chose its cut and starting positions, from which r²SCAN relaxed it, with its middle held. A reconstruction may have been missed."], "structure": {"cell": {"a": 4.235, "c": 15.069}, "sites": [["Ca", "1a", 0, 0, 0], ["Ca", "2c", 0, 0, 0.2604], ["Mg", "2d", "1/3", "2/3", 0.4369], ["Cu", "2d", "1/3", "2/3", 0.8689], ["As", "2d", "1/3", "2/3", 0.1302], ["As", "2d", "1/3", "2/3", 0.6195]], "relaxed_in": "r²SCAN", "starting_structure": "a calculated one, made by putting other elements into a structure from the Materials Project or the Crystallography Open Database and relaxing it with the learned potential PET-OMat", "slab": {"atoms": 132, "thickness_A": 19.8, "surface_cell": {"a": 8.47, "b": 16.76, "gamma": 90.0}}}, "values": {"surface_energy_J_per_m2": 0.79, "ionisation_energy_eV": 2.78, "electron_affinity_eV": 2.21, "ionisation_energy_hse06_eV": 2.95, "electron_affinity_hse06_eV": 2.03, "gap_at_face_eV": 0.57, "tensile_surface_stress_averaged_over_directions_N_per_m": 0.2, "outer_atoms_move_out_from_slab_middle_A": {"Ca": -0.54}}, "ground_state": {"method": "r²SCAN", "program": "dft", "energy_above_hull_meV_per_atom": 10, "magnetic_order": "none"}, "notes_on_the_results": {"notes": ["The remaining notes are on the crystal's structure and ground state.", "At its size, the gap in r²SCAN is typically 20 to 40% too narrow, by our tests, and can be under half the real one."]}, "run_times": {"this_property": ["The learned potential PET-OMat, first guess at the structure, which DFT may not use (11 atoms): 13 s on 4 vCPUs (AMD EPYC).", "The learned potential PET-OMat, screening and relaxations of candidate slabs, 3 runs (at most 128 atoms): from 72 s (1 face) to 4.4 min (13 faces) on 16 vCPUs, summing to 6.8 min.", "r²SCAN relaxation in a fixed cell (11 atoms, 36 k-points, cell with vacuum, 3 steps): 10 s on 4 vCPUs (AMD EPYC).", "r²SCAN relaxation in a fixed cell, 5 runs (cell with vacuum): from 10 s (22 atoms, 36 k-points, 2 steps) to 3.7 min (132 atoms, 6 k-points, 5 steps) on 16 vCPUs (AMD EPYC), summing to 7.7 min.", "r²SCAN single point, 6 runs: from 5 s (11 atoms, 16 k-points, cell with vacuum) to 23 s (11 atoms, 154 k-points) on 4 vCPUs (AMD EPYC), summing to 83 s.", "r²SCAN single point, 10 runs: from 10 s (22 atoms, 88 k-points) to 3.7 min (66 atoms, 52 k-points, cell with vacuum) on 16 vCPUs, summing to 13 min.", "r²SCAN single point with band energies, 3 runs (cell with vacuum): from 17 s (22 atoms, 49 k-points, bands at 16 k-points) to 7.7 min (132 atoms, 8 k-points, bands at 14 k-points) on 16 vCPUs (AMD EPYC), summing to 9.4 min.", "r²SCAN single point with band energies (11 atoms, 98 k-points, bands at 1 k-point): 8 s on 4 vCPUs (AMD EPYC).", "HSE06 single point with band energies (11 atoms, 98 k-points, bands at 1 k-point): 23 s on 16 vCPUs (AMD EPYC).", "HSE06 single point, 3 runs (cell with vacuum): from 19 s (11 atoms, 16 k-points) to 3.3 min (33 atoms, 8 k-points) on 16 vCPUs, summing to 5.5 min.", "Together these used 11 vCPU-hours.", "These runs were for 4 cuts of its faces together."]}}